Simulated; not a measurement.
{"formula": "PdTiO4", "space_group": "I4_1md", "property": "point defect", "of": {"defect": "Ti vacancy"}, "method": {"name": "r²SCAN supercell at one k-point, searched from several starting structures in PBEsol, corrected for its size, and set against HSE06's band edges", "program": "VASP 6.6.1, with our DFT code for the band edges and the permittivity, and pydefect 0.10.1 for the correction"}, "notes": ["Charges from +2 to −4 were calculated, in a supercell of 96 atoms whose images lie 11.0 Å apart. There, at one mean-value k-point, away from Γ, VASP relaxed 59 defect structures with PBEsol, and then, with r²SCAN, the best at each charge that the defect held. A relaxation stops, often at its first step in the second functional, once it is predicted to gain under 4 meV more in the first or 8 meV in the second, and that gain is counted. One that runs out of steps may have up to 50 meV left. The size correction (after Kumagai and Oba) uses a static permittivity of 30 to 51 by axis."], "caution": "Some of these results are doubtful; see the notes after them.", "values": {"host_band_gap_eV": 2.16, "stable_charges": null, "transition_levels": [{"charges": "+1/0", "above_valence_band_eV": 1.08, "below_conduction_band_eV": 1.08}, {"charges": "0/-1", "above_valence_band_eV": 1.13, "below_conduction_band_eV": 1.03}, {"charges": "-1/-2", "above_valence_band_eV": null, "below_conduction_band_eV": null}, {"charges": "-2/-3", "above_valence_band_eV": null, "below_conduction_band_eV": null}, {"charges": "-3/-4", "above_valence_band_eV": 1.55, "below_conduction_band_eV": 0.61}], "formation_energy_with_fermi_level_at_valence_band_top_eV": {"+1": 3.6, "0": 4.68, "-1": 5.81, "-2": null, "-3": 8.36, "-4": 9.9}, "formation_energy_with_fermi_level_in_mid_gap_eV": null, "growth_for_these_energies": {"chemical_potentials_from_elements_at_0_K_eV": {"Ti": -9.69}, "in_equilibrium_with": ["the phases into which the crystal would decompose, in its place", "solid PdO₂ (structure by analogy)", "solid TiO₂ from the Materials Project", "solid Pd₂O₃ from OQMD"]}, "unpaired_electrons": {"+1": 3, "0": 2, "-1": 1, "-2": 0, "-3": 1, "-4": 0}, "capture_of_a_carrier": {"charge_before": 0, "captures": "hole", "zero_phonon_line_eV": 1.08, "relaxation_energy_eV": 0.18, "mean_phonon_energy_meV": null, "huang_rhys_factor": null, "classical_barrier_to_nonradiative_capture_eV": null, "emission_peak_if_radiative_eV": 0.9, "emission_width_at_300_K_eV": 0.23}}, "structure": {"cell": {"a": 6.477, "c": 6.044}, "sites": [["Pd", "4a", 0, 0, 0], ["Ti", "4a", 0, 0, 0.4919], ["O", "8b", 0, 0.305, 0.5038], ["O", "8b", 0, 0.306, 0.99]], "relaxed_in": "r²SCAN", "starting_structure": "a calculated one from the Alexandria database"}, "ground_state": {"method": "r²SCAN", "program": "our DFT code", "energy_above_hull_meV_per_atom": 27, "magnetic_order": "none"}, "notes_on_the_results": {"notes": ["Aligned by the mean electrostatic potential, HSE06's valence-band top lies 0.95 eV below r²SCAN's, and its conduction-band bottom 0.40 eV above r²SCAN's, whose gap is 0.81 eV with the supercell's settings. Unless it is said below, a deep level stays put while those edges move, so its depth changes by that edge's shift.", "At a charge of −4, its 6 nearest O (at first 1.91 to 1.98 Å away) move about 0.05 Å outwards. At a charge of −3, with one unpaired electron and 62% of the atoms' spin on two O, its 6 nearest O (at first 1.91 to 1.98 Å away) move about 0.1 Å outwards. At a charge of −1, with one unpaired electron and 65% of the atoms' spin on two O, one O atom nearby moves 1.0 Å, and then has 1 O at 1.37 Å, while one other O atom moves 0.5 Å. At a charge of 0, with two unpaired electrons and 75% of the atoms' spin on four O, its 6 nearest O (at first 1.91 to 1.98 Å away) move by up to 0.1 Å outwards and 0.6 Å inwards, and two O have formed a bond of 1.28 Å. At a charge of +1, with three unpaired electrons and 69% of the atoms' spin on four O, its 6 nearest O (at first 1.91 to 1.98 Å away) move by up to 0.1 Å outwards and 0.6 Å inwards, and two O have formed a bond of 1.28 Å.", "By these energies the crystal can't form from O₂ at 1000 K and 1 bar (−1.10 eV for O), so, of the growths that its competing phases allow, the one that needs the least of that gas is taken, whether or not it is the best. These energies put the crystal 27 meV per atom above its competing phases of other formulas, which is within the functional's error, so it is taken as level with them, which narrows the chemical potentials' range or fixes them.", "At a charge of 0 the defect can capture a hole from the valence-band top, which frees 1.08 eV. The atoms then move, by 0.7 amu^½ Å in mass-weighted distance, and give 0.18 eV to phonons, so the emission peaks at 0.90 eV. Of that relaxation, 0.11 eV is the correction for the cell's size, mostly for the ions' polarisation beyond it. The motion and its forces are only those within the cell. They relax too little within the cell for the phonons' energy to be told from noise, but by a classical estimate the band is 0.23 eV wide at half its height at 300 K. As it came, that energy is 57 meV, for a Huang–Rhys factor of 3.2, which is only for information. The two states' parabolas cross 1.1 eV up, which is the classical barrier to capture without light. Any error in HSE06's gap passes into these energies. With so little relaxation the barrier can't be told from noise either. In our tests in GaN, this method's emission peaks were 0.15 to 0.9 eV too low.", "At a charge of −2 or above, the vacancy's holes can bond the anions around it in many ways. So further starting structures brought those anions together, or moved one towards the empty site. The most promising new structures, if any, were also relaxed in r²SCAN, and count where it finds them clearly lower. A still lower one isn't ruled out. Not every starting structure settled in the search for a distortion that traps a hole at a charge of −4, so a lower state at a charge of −3 may have been missed.", "The closed shell at a charge of −2 came out unstable beside a stable open one, from whose structure it wasn't started. So a lower form or spin of it may have been missed, and its energy and levels aren't settled. That charge may be the lowest in mid-gap, so the energy there isn't settled.", "These numbers aren't settled, and are only for information. The charges that came out stable are +1, 0, −1, −3 and −4. With the Fermi level at the valence-band top, the formation energy came out at 7.29 eV at a charge of −2. Counted from the valence-band top, the runs put the level (−1/−3) at 1.27 eV. In mid-gap the formation energy came out at 4.68 eV.", "With the Fermi level at the valence-band top, the formation energy is 5.17 eV at a charge of +2. By these runs that charge is never stable, and in a larger cell the defect may not keep it.", "The charge 0 is stable by only 0.02 eV, which is within this method's error, so it may not be stable at all. Its structure at a charge of −2 isn't described here, and may differ by bonds that are broken or made. Each charge's spin was chosen at a k-point that splits degenerate levels, and in PBEsol unless another came close there, so a higher one may be the true one. Only the nearest neighbours are listed, so longer bonds may be left out.", "The remaining notes are on the crystal's structure and ground state.", "In our tests on compounds of Rh, Ir, Pd, Pt or Au with oxygen or a halogen, so narrow a gap in r²SCAN was typically 45 to 65% narrower than HSE06's, which may itself be too wide."], "on_the_method": {"known_error": "This sort of defect wasn't checked systematically, but donors' levels deeper than 0.1 eV were 0.4 eV from measured ones on average, and anion vacancies' 0.6 eV; formation energies were 0.5 eV off for Schottky and Frenkel pairs, nearly all in halides, and a like calculation of neutral oxygen vacancies was 0.8 eV off."}}, "run_times": {"this_property": ["Our DFT code, r²SCAN single point (12 atoms, 72 k-points): 9 s on 4 vCPUs (Intel Xeon).", "Our DFT code, HSE06 single point with band energies (12 atoms, 5×5×5 k-mesh, bands at 5 k-points): 54 s on 16 vCPUs (Intel Xeon).", "Our DFT code, r²SCAN single point with band energies (12 atoms, 192 k-points, bands at 4 k-points): 11 s on 4 vCPUs (Intel Xeon).", "Our DFT code, r²SCAN DFPT Γ-point phonons, permittivity and Born charges with their ground state (12 atoms, 192 k-points, further k-points of its own for the field's response): 56 s on 16 vCPUs (Intel Xeon).", "pydefect, finite-size charge corrections, 55 runs: 2 to 4 s each on 4 vCPUs, summing to 2.4 min.", "Its runs, timed or not, include those on the perfect crystal, and any on an element, but not those behind its hull of competing phases."]}}